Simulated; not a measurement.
{"formula": "Ta2NiRu5B2", "space_group": "P4/mbm", "property": "relaxed structure and formation energy", "method": {"name": "r²SCAN", "program": "dft", "known_error": "On magnetic metals in our tests, it missed measured formation enthalpies by 0.08 eV per atom and volumes by 2% on average. Its competing phases and elements may have used any of our builds. Put on one zero, their energies agreed within 0.13 meV per atom in nine of ten, but about one magnetic run in fifty ended in another state."}, "notes": ["A learned potential took the relaxation's first steps, and DFT finished it. No distortion of lower symmetry was looked for, except any that an order of spins or orbitals brings, so the crystal may be unstable against one.", "The values with spin–orbit coupling rest on a further run, with no atom moved and the spins started along c. All the others leave it out.", "The hull is built from a list of measured and predicted phases of these elements, in the same method. Most of those were relaxed by a learned potential and then loosely by DFT, which in a few left the potential's cell as it was.", "In our tests the cohesive energies of 22 transition metals missed by 0.4 eV per atom on average, and a compound carries its elements' errors in proportion.", "The states at the Fermi level are averaged over about 0.1 eV.", "A label such as Ru1 counts that element's sites, in the structure's order.", "Our list of phases has no other structure of this formula, so none was compared.", "r²SCAN can give a metal moments that are too large, or that the real one lacks, and can choose the wrong order."], "structure": {"cell": {"a": 9.147, "c": 2.99}, "sites": [["Ta", "4g", 0.1771, 0.6771, 0], ["Ni", "2a", 0, 0, 0], ["Ru", "2c", 0, 0.5, 0.5], ["Ru", "8j", 0.0727, 0.2123, 0.5], ["B", "4g", 0.3744, 0.8744, 0]], "relaxed_in": "r²SCAN", "before_relaxation": {"source": "a calculated one from the Alexandria database", "space_group": "P4/mbm", "cell": {"a": 9.226, "c": 3.008}, "sites": [["Ta", "4g", 0.1774, 0.6774, 0], ["Ni", "2a", 0, 0, 0], ["Ru", "2c", 0, 0.5, 0.5], ["Ru", "8j", 0.0727, 0.2126, 0.5], ["B", "4g", 0.3747, 0.8747, 0]]}}, "values": {"formation_energy_eV_per_atom": -0.426, "energy_above_hull_meV_per_atom": 21, "cohesive_energy_eV_per_atom": 6.87, "band_gap_eV": 0.0, "states_at_fermi_level_per_eV_per_atom": 0.44, "unenhanced_sommerfeld_coefficient_mJ_per_K2_per_mol_of_atoms": 1.04, "density_g_per_cm3": 12.58, "volume_Å3_per_atom": 12.51, "magnetic_order": "antiferromagnetic", "kind_of_order_is_decided_in_this_method": true, "net_moment_μB_per_formula_unit": 0.0, "formation_energy_with_spin_orbit_eV_per_atom": -0.428, "band_gap_with_spin_orbit_eV": 0.0, "states_at_fermi_level_with_spin_orbit_per_eV_per_atom": 0.44, "dimensions_of_bonding": 3, "is_polar": false, "nearest_neighbours_Å": {"Ru–B": 2.16, "Ni–Ru": 2.54, "Ta–B": 2.55}, "neighbours": {"Ta": "3 B (1 at 2.55 and 2 at 2.81 Å), 10 Ru (2 at 2.74, 4 at 2.75 and 4 at 2.91 Å) and 2 Ta at 2.99 Å", "Ni": "8 Ru at 2.54 Å [cube]", "Ru1": "4 B at 2.21 Å, 6 Ru (4 at 2.71 and 2 at 2.99 Å) and 4 Ta at 2.74 Å", "Ru2": "2 B at 2.16 Å (88° apart), 2 Ni at 2.54 Å, 6 Ru at 2.71 to 2.99 Å and 4 Ta (2 at 2.75 and 2 at 2.91 Å)", "B": "6 Ru (4 at 2.16 and 2 at 2.21 Å) and 3 Ta (1 at 2.55 and 2 at 2.81 Å)"}, "shortest_distances_of_other_pairs_Å": {"Ni–Ni": 2.99, "Ta–Ni": 3.37}, "lowest_mixture_of_other_formulas": [{"formula": "Ta3Ru5B2", "space_group": "P4/mbm", "share_of_atoms": 0.617, "formation_energy_eV_per_atom": -0.583, "structure_is_from": "the Materials Project"}, {"formula": "Ta3Ni20B6", "space_group": "Fm-3m", "share_of_atoms": 0.145, "formation_energy_eV_per_atom": -0.379, "structure_is_from": "the Materials Project"}, {"formula": "Ru", "share_of_atoms": 0.145}, {"formula": "RuB", "space_group": "P-6m2", "share_of_atoms": 0.093, "formation_energy_eV_per_atom": -0.356, "structure_is_by_analogy": true}], "energy_above_that_mixture_meV_per_atom": 21}, "notes_on_the_results": {"notes": ["The formation energy is relative to bcc Ta, ferromagnetic fcc Ni, hcp Ru and α-rhombohedral B."]}, "run_times": {"relaxation_and_ground_state": ["The learned potential PET-OMat, first guess at the structure, which DFT may not use (20 atoms): 9 s on 4 vCPUs (AMD EPYC).", "r²SCAN single point, 5 runs (20 atoms): from 12 s (126 k-points, light settings) to 63 s (128 k-points, spin-polarised, light settings) on 4 vCPUs, summing to 3.5 min.", "r²SCAN single point, 11 runs (spin-polarised): from 12 s (20 atoms, 126 k-points, light settings) to 2.5 min (80 atoms, 36 k-points, light settings) on 16 vCPUs (Intel Xeon), summing to 10 min.", "r²SCAN relaxation (20 atoms, 144 k-points, spin-polarised, 6 steps): 37 s on 16 vCPUs (Intel Xeon).", "r²SCAN single point with band energies (40 atoms, 180 k-points, bands at 72 k-points, spin-polarised): 3.2 min on 16 vCPUs (Intel Xeon).", "r²SCAN single point with density of states (40 atoms, 54 k-points, 432-point k-mesh for the density of states, spin-polarised): 61 s on 16 vCPUs (Intel Xeon).", "r²SCAN+SOC single point with density of states (40 atoms, 54 k-points, 432-point k-mesh for the density of states): 5.5 min on 16 vCPUs (Intel Xeon).", "Together these used 5.8 vCPU-hours."]}}